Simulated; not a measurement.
{"formula": "K2TiS3", "space_group": "C2/c", "property": "lattice thermal conductivity", "of": {"temperature_K": 300}, "method": {"name": "the phonons' Boltzmann equation with three-phonon, four-phonon and isotope scattering, and wave-like tunnelling between branches, on forces from r²SCAN+rVV10", "program": "The DFT code, phono3py 4.13 and FourPhonon 1.3, with our own scripts for the force constants", "known_error": "In our tests near 300 K, some in PBEsol, crystals that were too anharmonic for this method or had imaginary modes came out at 0.3 to 4 times the measured value."}, "notes": ["The crystal is taken as perfectly ordered, and any mixing of its elements on one kind of site, as in a solid solution, would usually lower the conductivity, and greatly if their masses differ widely.", "An element's sites are numbered in the order in which the structure lists them.", "Wavevectors q are in the reciprocal axes of the conventional cell.", "The remaining notes are on the crystal's structure and ground state.", "The gap in r²SCAN+rVV10 is typically 20 to 30% too narrow, by our tests."], "caution": "Some of these results are doubtful; see the notes after them.", "structure": {"cell": {"a": 11.555, "b": 8.312, "c": 6.493, "beta": 93.18}, "sites": [["K", "8f", 0.1576, 0.1659, 0.2234], ["Ti", "4e", 0, 0.5849, 0.25], ["S", "4e", 0, 0.8505, 0.25], ["S", "8f", 0.1398, 0.4862, 0.4999]], "relaxed_in": "r²SCAN+rVV10", "starting_structure": "a calculated one from the Materials Project"}, "values": {"conductivity_W_per_m_K": null}, "ground_state": {"method": "r²SCAN+rVV10", "program": "dft", "energy_above_hull_meV_per_atom": 0, "magnetic_order": "none"}, "notes_on_the_results": {"notes": ["The conductivity isn't settled, since at 300 K the calculated widths of its phonons are on average 9.5% of their frequencies, and we trust this perturbation theory only up to 8%. The fitted force constants give no imaginary phonon.", "The solution itself came to 0.99 W/(m K), as a mean over directions. That and the figures below may be far off, and count as no values. In our tests, crystals that were too anharmonic mostly came out at 0.4 to 0.9 times their measured conductivities, but CuI at 4 times. The force constants were fitted to the forces in 118 randomly displaced supercells, with Born charges found by perturbation theory with r²SCAN.", "By direction, the solution came to 0.60 W/(m K) along a, 0.74 along b and 1.62 along c.", "The heat capacity is 1.46 MJ/(m³ K). In displacements as large as classical thermal motion's, the cubic forces are 20% of the harmonic ones. The strongest bonds set that figure, which says little of a loosely held atom. Over all the modes, most of which carry little heat, the phonons' widths are on average 9.5% of their frequencies. Four-phonon collisions make 20% of the scattering of those that carry the heat.", "Half of the heat is carried by phonons below 130 cm⁻¹, and nine tenths below 322, in a spectrum that reaches 500 and whose widest gap runs from 423 to 455. Half is carried by free paths of over 3.2 nm, in modes that hold 1.6% of the heat capacity. Half is carried by phonons that are faster than 2.8 km/s, and half by those that live longer than 0.59 ps. These medians follow whichever modes still carry the heat, so more scattering can raise them. Those figures are of the mean over directions. In the worst one, half of the heat is carried by modes that hold 0.27% of the heat capacity, and the carriers' velocities have a median component that way of 2.0 km/s, and their lifetimes a median of 2.2 ps. In the best, those are 1.5%, 2.9 km/s and 0.52 ps.", "By frequency, in steps of 50 cm⁻¹ from zero, the shares of the heat are 36, 10, 6, 7, 2, 23, 11 and 3%, with 3% above 400. By branch, counted from the lowest at each wavevector, the first 6 carry 11, 15, 13, 2, 2 and 1%, and the other 30 together 56%.", "These are the 8 modes with the largest shares of the heat on this mesh of 770 wavevectors, each with its number of equivalent wavevectors, its frequency, speed and lifetime, and their joint share: branch 3 at q = (1/5, 0, 0), ×2, 24 cm⁻¹, 4.1 km/s, 16 ps, 2.5%; branch 3 at q = (0, 1/7, 0), ×2, 28 cm⁻¹, 4.9 km/s, 8.0 ps, 1.8%; branch 3 at q = (0, 0, 1/11), ×2, 26 cm⁻¹, 5.2 km/s, 8.1 ps, 1.6%; branch 3 at q = (1/5, 1/7, 0), ×4, 35 cm⁻¹, 4.2 km/s, 5.6 ps, 1.6%; branch 2 at q = (1/5, 0, 0), ×2, 11 cm⁻¹, 2.0 km/s, 38 ps, 1.5%; branch 1 at q = (0, 1/7, 0), ×2, 11 cm⁻¹, 1.8 km/s, 47 ps, 1.5%; branch 29 at q = (0, 1/7, 1/11), ×4, 306 cm⁻¹, 17 km/s, 0.55 ps, 1.4%; branch 29 at q = (1/5, 1/7, −1/11), ×4, 294 cm⁻¹, 16 km/s, 0.59 ps, 1.4%. The modes nearest Γ also stand for the longer waves that the mesh misses, so their shares, and those of the lowest frequencies, depend on the mesh. The four-phonon rates are sampled at random, so the lifetime and share of a mode that is scattered mostly that way can be far off.", "It would be 24% higher without four-phonon scattering, 1% higher with one isotope of each element, and 1% lower by relaxation times, which treat every collision as resisting the flow. Tunnelling between modes gives 26% of it, or 0.26 W/(m K), which is left out of the shares of the heat above. Our own correction for the longest sound waves, which phono3py's mesh samples poorly, gives 6% of the conductivity. In grains of 100 nm, whose walls scatter every phonon, it is 0.92 W/(m K), or 93% as much. That includes 0.26 W/(m K) of tunnelling, which was calculated again with the walls' scattering added to the modes' widths. Of the heat in those grains, tunnelling aside, half is carried below 169 cm⁻¹ and nine tenths below 323, and the lowest three branches carry 33%. With tunnelling, the conductivity within such a grain is 0.53 W/(m K) along a, 0.68 along b and 1.54 along c. Tunnelling isn't calculated again for the mean values without four-phonon scattering and with one isotope of each element, but is held at 0.26 W/(m K).", "By the fitted force constants, the lowest optical mode at Γ is 53 cm⁻¹, with 74% of its kinetic energy on S (53% on S1 and 21% on S2) and 24% on K; and the lowest mode of the waves that double the cell, at q = (1/2, 1/2, 1/2), is 22 cm⁻¹, with 55% of its kinetic energy on S (37% on S1 and 19% on S2) and 37% on K. Under 40 cm⁻¹ the fit can be off by tens of cm⁻¹, and can hide a weak instability. A mode can be low because its atoms are heavy, so these shares needn't show which atom is held most loosely.", "At 300 K its phonons are strongly damped. Heat then also shifts their frequencies, which is left out, and can change the value by a third or more.", "A separate calculation of its harmonic spectrum, by frozen waves, found no imaginary mode at its own wavevectors."]}, "run_times": {"this_property": ["Drawing of randomly displaced supercells: 1 s on 4 vCPUs (AMD EPYC).", "r²SCAN+rVV10 single point, 122 runs: from 7 s (48 atoms, 4 k-points) to 26 s (60 atoms, 2×2×2 k-mesh) on 16 vCPUs, summing to 26 min.", "r²SCAN DFPT permittivity and Born charges with their ground state (12 atoms, 80 k-points, further k-points of its own for the field's response): 35 s on 16 vCPUs (AMD EPYC).", "phono3py and FourPhonon, phonon Boltzmann transport with three-phonon scattering and randomly sampled four-phonon processes, after a fit of force constants to given forces (12 atoms, 770 three-phonon q-points): 6.5 min on 16 vCPUs (AMD EPYC).", "Together these used 8.7 vCPU-hours."]}}